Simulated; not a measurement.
{"formula": "KAg2AcI6", "space_group": "R-3", "property": "electric field gradients and quadrupole couplings", "method": {"name": "r²SCAN+rVV10", "program": "dft", "known_error": "In our tests on 74 crystals, 83 quadrupole couplings of various elements lay typically 10% from the measured ones, and within 25% four times in five, though small ones can be far off."}, "notes": ["The gradients are for atoms at rest. Vzz is the tensor's principal value of largest size. A coupling is the size of eQVzz/h, for the isotope's tabulated quadrupole moment Q (Stone, IAEA, INDC(NDS)-0833, 2021).", "Spin–orbit coupling is left out, which can move the gradients at and beside I. In our tests it moved some heavy elements' by next to nothing, and Bi's in Bi₂Se₃ by over half.", "We haven't compared a gradient at Ac with measurement, so the known error doesn't cover it.", "The remaining notes are on the crystal's structure and ground state.", "r²SCAN+rVV10 puts Cu's and Ag's filled d levels too high, so such a compound's gap is typically 1 to 2 eV too narrow, and can close.", "With spin–orbit coupling a gap in r²SCAN+rVV10 is usually too narrow, so it needn't be nearer the real one than the gap without."], "caution": "The crystal's structure or ground state is in some doubt; see the notes after the results.", "values": {"sites": {"K": {"Vzz_1e21_V_per_m2": 0.114, "asymmetry": 0.0, "isotope": "39K", "quadrupole_coupling_size_MHz": 0.167, "highest_NQR_line_MHz": 0.083}, "Ag": {"Vzz_1e21_V_per_m2": 13.3, "asymmetry": 0.0}, "Ac": {"Vzz_1e21_V_per_m2": 2.89, "asymmetry": 0.0}, "I": {"Vzz_1e21_V_per_m2": 20.6, "asymmetry": 0.77, "Vzz_axis": "at right angles to c (towards a neighbouring Ag)", "isotope": "127I", "quadrupole_coupling_size_MHz": 342, "highest_NQR_line_MHz": 94.0}}}, "structure": {"cell": {"a": 8.261, "c": 22.307}, "sites": [["K", "3a", 0, 0, 0], ["Ag", "6c", 0, 0, 0.2368], ["Ac", "3b", 0, 0, 0.5], ["I", "18f", 0.0071, 0.3295, 0.4177]], "relaxed_in": "r²SCAN+rVV10", "starting_structure": "a calculated one from the Alexandria database"}, "ground_state": {"method": "r²SCAN+rVV10", "program": "dft", "energy_above_hull_meV_per_atom": 100, "magnetic_order": "none"}, "notes_on_the_results": {"notes": ["By Löwdin's projections, I's p orbital along the axis of Vzz holds 1.74 electrons, and the two across it 1.85 each on average. These counts move charge from anions to cations, so they compare only between sites with like neighbours, and to about 0.03 electron. In our tests an imbalance of under 0.2 electron followed the gradient poorly.", "The remaining notes are on the crystal's structure and ground state.", "Started from a learned potential's guess instead, DFT relaxes the crystal into another form, with space group R-3 and 41.95 Å³ per atom, which is 29 meV per atom lower, and which the energy above the hull doesn't count."]}, "run_times": {"this_property": ["r²SCAN+rVV10 single point with electric field gradients (10 atoms, 98 k-points): 67 s on 4 vCPUs (Intel Xeon).", "r²SCAN+rVV10 single point (10 atoms, 98 k-points): 90 s on 4 vCPUs (Intel Xeon).", "Together these used 10 vCPU-minutes."]}}